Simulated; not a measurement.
{"formula": "SrY3", "space_group": "P-6m2", "property": "plasma frequency and Fermi velocity", "method": {"name": "r²SCAN", "program": "The DFT code and BoltzTraP2 26.3.1", "known_error": "In our tests on 28 metals, its plasma frequencies missed the measured ones by 13% in the median and were mostly too high, most of all in the magnets Fe and FeSn, at 1.7 and 2.6 times the measured."}, "notes": ["BoltzTraP2 interpolated the bands from 184 irreducible k-points. The sums over the Fermi surface are at 300 K, without spin–orbit coupling. The plasma frequency is Drude's, unscreened. All electrons are taken to have one mean free path λ, which isn't calculated. Correlations that make electrons heavier are left out.", "These are the figures of the magnetic order that is given, and can change much with that order.", "The remaining notes are on the crystal's structure and ground state.", "r²SCAN can give a metal moments that are too large, or that the real one lacks, and can choose the wrong order."], "values": {"plasma_frequency_eV": 1.68, "rms_fermi_velocity_1e5_m_per_s": 2.2, "resistivity_times_mean_free_path_1e-16_ohm_m2": 41.6, "lowest_plasma_frequency_eV": 1.14, "highest_plasma_frequency_eV": 1.9, "resistivity_times_mean_free_path_along_best_axis_1e-16_ohm_m2": 34.7, "resistivity_times_mean_free_path_along_worst_axis_1e-16_ohm_m2": 69.5, "spin_polarisation_of_current_percent": 21}, "structure": {"cell": {"a": 3.751, "c": 12.255}, "sites": [["Sr", "1a", 0, 0, 0], ["Y", "1b", 0, 0, 0.5], ["Y", "2h", "1/3", "2/3", 0.2698]], "relaxed_in": "r²SCAN", "starting_structure": "a calculated one from the Alexandria database"}, "ground_state": {"method": "r²SCAN", "program": "dft", "energy_above_hull_meV_per_atom": 101, "magnetic_order": "ferrimagnetic"}, "notes_on_the_results": {"notes": ["The plasma frequency is 1.90 eV in the ab plane and 1.14 along c, with a root mean square of 1.68.", "The resistivity times λ is 34.7 × 10⁻¹⁶ Ω m² in the ab plane and 69.5 along c, with a harmonic mean of 41.6.", "The mean plasma frequency is 1.31 eV for the majority spin and 1.06 eV for the minority spin, which add in squares. In these sums the two spins have 0.26 and 0.57 states per eV and atom, with root-mean-square velocities of 3.05 and 1.67 × 10⁵ m/s. With one relaxation time, the current's spin polarisation is 21%, in favour of the majority spin."]}, "run_times": {"this_property": ["r²SCAN single point with band energies, 3 runs (4 atoms, 1,800 k-points, spin-polarised): from 41 s (bands at 184 k-points) to 50 s (bands at 69 k-points) on 16 vCPUs (AMD EPYC), summing to 2.3 min.", "BoltzTraP2, band interpolation and Boltzmann transport, 2 runs (4 atoms, 8 bands): 4 s (69 irreducible k-points) and 5 s (184 irreducible k-points) on 4 vCPUs (AMD EPYC).", "Together these used 37 vCPU-minutes."]}}